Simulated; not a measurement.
{"formula": "HfCoB4", "space_group": "Cmmm", "property": "magnetic moments under pressure", "method": {"name": "r²SCAN, from cells of slightly less and more volume with the shape and atoms relaxed, at 0 K", "program": "dft", "known_error": "In our tests of r²SCAN on three strongly magnetic metals, the net moment's fall with pressure was within 12% of the measured one in two of them, but three times too small in YFe₂, and in 29 crystals whose d ln m/d ln V was 1 or more, another meta-GGA found no magnetic order in half, and typically differed by a factor of two in the rest."}, "notes": ["The values leave out spin–orbit coupling.", "The remaining notes are on the crystal's structure and ground state.", "r²SCAN puts the magnetic metals Cr, Fe and Co too low in energy beside many of their compounds, so one that has been made can seem unstable, most of all where that element is among its competing phases."], "caution": "The crystal's structure or ground state is in some doubt; see the notes after the results.", "values": {"log_moment_slope_with_log_volume": null, "hydrostatic_bulk_modulus_GPa": 247}, "structure": {"cell": {"a": 7.095, "b": 9.037, "c": 3.209}, "sites": [["Hf", "4i", 0, 0.1985, 0], ["Co", "4g", 0.3201, 0, 0], ["B", "4h", 0.1213, 0, 0.5], ["B", "4j", 0, 0.4068, 0.5], ["B", "8q", 0.225, 0.3419, 0.5]], "relaxed_in": "r²SCAN", "starting_structure": "a calculated one, made by putting other elements into a structure from the Materials Project or the Crystallography Open Database and relaxing it with the learned potential PET-OMat"}, "ground_state": {"method": "r²SCAN", "program": "dft", "energy_above_hull_meV_per_atom": 24, "magnetic_order": "antiferromagnetic", "kind_of_order_is_decided_in_this_method": false}, "notes_on_the_results": {"notes": ["With 0.5% less and more volume (steps of 0.005 in ln V), and the shape and atoms relaxed, in the same magnetic order, the pressure changes by +1.249 and −1.223 GPa, which is a bulk modulus of 247 GPa. Each 1% of volume changes a by 0.29%, b by 0.25% and c by 0.46%.", "The usual steps of 2%, with a looser tolerance on the forces, were set aside, since a cell's spin density had fallen by over half, or doubled. That may be the crystal's own response, in which case these results hold only for small changes of volume, or it may be numerical, as where a run ends in a higher electronic state.", "The three cells that give the values were all relaxed in the DFT code. The run times, inputs and messages also cover those of the larger steps.", "The remaining notes are on the crystal's structure and ground state.", "The magnetic order is undecided, since the lowest states are too close to rank with confidence. DFT often gives a metal weak moments that the real one lacks, so this one's may not be real."]}, "run_times": {"this_property": ["r²SCAN relaxation in a fixed cell, 7 runs (24 atoms, 504 k-points, spin-polarised, 3 steps): 1.8 to 3.8 min each on 16 vCPUs (Intel Xeon), summing to 17 min.", "r²SCAN relaxation in a fixed cell, 3 runs (24 atoms, 504 k-points, spin-polarised): from 89 s (1 step) to 2.4 min (3 steps) on 16 vCPUs (Intel Xeon), summing to 6.1 min.", "Together these used 6.2 vCPU-hours."]}}